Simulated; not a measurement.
{"material": "amorphous SiO₂/largely crystalline HfO₂ with an oxide layer of 75% Gd and 25% Lu", "family": "dipole layers between amorphous silica and largely crystalline hafnia", "design": {"dopant": "Gd", "codopant": "Lu", "share": 25}, "added_cations_1e14_per_cm2": {"Gd": 5.44, "Lu": 1.81}, "method": "Learned potentials made this structure. NEP89 quenched the two films, and PET-MAD relaxed them, and then, with every mass set to 25 u, melted the middle of the stack at 5000 K, held it at 3200 K for 4.5 ps, cooled it to 1400 K in 9 ps and then to 100 K, and relaxed it. r²SCAN in VASP at 420 eV (PAW, Γ point, dipole correction) then relaxed it for up to 12 steps, towards 0.12 eV/Å. Atoms tagged 0 stayed where the potentials put them, and those tagged 2 moved as one body. A threshold shift is the vacuum step of a blank, which is the same stack with a layer of HfO₂, less this stack's. The learned potential is poor for open 4f shells, so it melted Y in place of Gd, and only the DFT relaxation tells the two apart. There Gd is trivalent, with its 4f electrons held in the core, so their levels are left out of the gap. Our DFT code has no PAW file of Eu, Gd or Yb with 4f in the core, so VASP calculated these cells. The undoped ones are our DFT code's.", "check_against_measurements": "This method missed its check: for six elements, differences between mean shifts were 0.32 V off, where 0.25 was allowed and predicting no change gives 0.44. That supports a large change's direction, and not its size. The other quantities are unchecked. Measured with Gd alone, in other stacks: about −0.35 V from a cap of unknown dose, though +0.11 V without the gate's silicon overlayer (Caraveo-Frescas et al., Applied Physics Letters, 2012). No measured shift was compared for Lu.", "limits": "There is no silicon channel, gate metal or fixed charge, and the layer was put at the interface by hand. The potentials have no explicit long-range electrostatics. PET-MAD's energies favour large dipoles more than r²SCAN's do, so it probably exaggerates differences between layers. The slab's free faces can set its gap. The melt's height is fixed by an assumed volume for each oxide, which the added thickness mostly repeats.", "note": "This is one small glass. Its step scatters from glass to glass by 0.6 to 1.2 V, depending on the layer, so only the mean of many is a prediction. A state's shares are of its weight inside VASP's PAW spheres, and another division would give other shares.", "zero_of_the_shifts": "The blank only adds HfO₂ to HfO₂, which should shift nothing, yet its vacuum step lies 0.26 ± 0.05 V from that of the stack with no layer, for an unknown cause. So the zero of these shifts is unsure by about that much, and those from the blank were mostly more negative than the measured ones.", "threshold_shift_of_all_cells_V": {"mean": -0.464, "standard_error": 0.085, "cells": 128, "mean_from_the_stack_with_no_layer": -0.2}, "r2SCAN": {"vacuum_step_hafnia_less_silica_eV": -0.876, "slab_gap_eV": 4.394, "highest_filled_state_shares": {"O": 0.93, "Si": 0.0, "Hf": 0.01, "Gd": 0.05, "Lu": 0.01}, "lowest_empty_state_shares": {"O": 0.14, "Si": 0.0, "Hf": 0.86, "Gd": 0.0, "Lu": 0.0}, "threshold_shift_V": 0.329, "largest_force_left_eV_per_angstrom": 0.14, "dopants": {"Gd": {"effective_coordination_number": 5.03, "oxygen_bond_angstrom": 2.294, "share_of_its_oxygens_on_Si": 0.36, "share_of_its_oxygens_on_Hf": 0.56}, "Lu": {"effective_coordination_number": 5.13, "oxygen_bond_angstrom": 2.164, "share_of_its_oxygens_on_Si": 0.33, "share_of_its_oxygens_on_Hf": 0.44}}, "Si_O_Si_bridges": 44, "oxygens_on_one_Si": 8, "O_O_bonds": 0}, "structure_from_the_learned_potentials": {"cell_angstrom": [10.5, 10.5, 29.0], "elements": "O O Si Si O O O O O Si O O O Si Si Si O O Si O Si O O Si O Si O Si O O O O O O O Si Si O Si O Si Si Si O O O Si Si O Si O O O O Si O O Si O O O O O O Si O O O O O Si O Hf O O O O Hf Hf Hf O O O O O Hf O Hf O Hf O O O O Hf Hf O O Hf O O O Hf Hf Hf O O O O Hf O O Hf O O Hf Hf O O O O O O O O Hf O Hf O O O O Hf O O O Hf Hf O Hf O O Hf O O O O Gd O O O Lu O Gd O Gd O O Gd Gd O O Lu Gd", "tags": "01011100010100111110101100111011011000000010000101000001101110110101001122121222111121212111222212121112122211222112112212211112111212212221121211111111111111111111", "positions_angstrom": [[4.548, 9.423, 6.316], [9.652, 3.63, 9.443], [1.286, 8.733, 8.925], [2.311, 2.184, 9.297], [3.111, 1.591, 13.6], [2.508, 1.556, 10.775], [8.358, 1.677, 8.487], [8.595, 7.397, 7.78], [8.01, 4.345, 7.592], [4.449, 6.402, 10.356], [7.079, 8.586, 5.827], [10.074, 0.018, 12.154], [4.397, 6.359, 8.703], [4.321, 5.8, 7.207], [4.454, 8.988, 12.144], [9.63, 0.127, 13.706], [6.817, 0.92, 12.331], [8.116, 4.401, 11.605], [9.322, 4.732, 10.547], [0.946, 1.65, 8.469], [9.38, 7.45, 9.213], [2.76, 8.645, 8.238], [6.184, 1.327, 9.823], [3.153, 2.265, 12.16], [8.089, 6.135, 5.601], [7.242, 4.876, 6.247], [6.13, 0.74, 14.77], [5.578, 1.161, 11.281], [3.17, 8.795, 13.048], [6.336, 0.711, 5.345], [4.572, 7.894, 10.946], [2.97, 5.849, 10.844], [6.229, 2.314, 7.384], [7.859, 6.81, 12.545], [2.386, 3.715, 12.213], [0.662, 1.818, 6.858], [0.393, 9.435, 6.251], [3.767, 2.085, 8.318], [6.037, 2.273, 5.786], [2.039, 2.406, 6.282], [8.977, 3.139, 8.056], [6.831, 1.205, 8.385], [10.451, 9.134, 11.348], [0.237, 0.528, 5.952], [6.647, 10.227, 7.764], [4.456, 2.57, 5.646], [3.451, 2.866, 6.901], [6.673, 10.324, 13.568], [1.895, 8.942, 5.809], [1.923, 4.624, 10.961], [9.952, 2.892, 6.773], [6.951, 3.549, 5.275], [3.434, 4.455, 7.183], [9.718, 8.455, 5.658], [8.378, 7.651, 6.193], [4.744, 2.475, 11.73], [2.0, 3.773, 9.582], [3.227, 8.516, 6.664], [4.583, 10.4, 11.341], [0.303, 5.025, 11.32], [0.264, 8.019, 12.453], [3.613, 6.975, 6.336], [6.294, 1.635, 18.088], [5.765, 5.644, 10.979], [6.135, 9.835, 6.266], [8.84, 6.118, 9.922], [0.512, 7.299, 9.102], [9.236, 8.699, 10.271], [0.296, 9.447, 7.864], [5.799, 5.492, 6.641], [6.923, 5.56, 12.168], [1.244, 9.448, 10.366], [1.398, 10.415, 22.195], [5.232, 8.669, 21.716], [2.918, 10.131, 16.146], [0.029, 10.419, 23.668], [9.069, 6.926, 19.847], [9.235, 1.664, 23.296], [1.397, 6.915, 22.194], [9.235, 8.663, 23.298], [0.877, 5.229, 17.972], [6.32, 10.459, 20.101], [8.939, 8.451, 17.931], [1.15, 10.44, 20.054], [5.278, 6.918, 23.674], [4.838, 5.088, 19.524], [8.089, 10.414, 23.724], [2.142, 3.445, 18.088], [2.51, 1.665, 21.912], [10.178, 5.242, 19.636], [0.725, 3.208, 16.401], [6.363, 8.735, 18.131], [0.03, 6.918, 23.669], [8.089, 3.415, 23.723], [3.982, 8.663, 23.299], [6.646, 6.915, 22.2], [6.36, 6.887, 20.055], [10.482, 5.171, 21.711], [10.23, 1.574, 19.685], [7.758, 1.665, 21.912], [0.098, 9.927, 14.809], [3.386, 1.834, 17.696], [7.654, 10.401, 18.339], [1.397, 3.415, 22.195], [2.284, 10.467, 17.99], [8.089, 6.914, 23.725], [5.278, 10.417, 23.673], [7.758, 5.166, 21.911], [3.767, 3.354, 19.748], [4.905, 1.666, 19.52], [7.76, 8.664, 21.912], [5.278, 3.417, 23.675], [3.982, 5.164, 23.301], [9.119, 4.576, 14.25], [9.058, 3.481, 19.879], [3.982, 1.664, 23.301], [5.109, 8.657, 19.669], [3.946, 7.032, 19.318], [10.483, 8.669, 21.712], [5.232, 5.17, 21.717], [1.107, 6.911, 20.054], [0.029, 3.416, 23.667], [2.837, 3.416, 23.723], [0.711, 1.231, 17.871], [6.19, 5.141, 18.009], [7.618, 3.424, 18.408], [6.297, 3.434, 20.019], [6.647, 10.414, 22.201], [1.105, 3.299, 19.862], [9.096, 10.285, 19.77], [3.35, 6.978, 15.846], [2.837, 10.414, 23.723], [7.561, 6.904, 18.327], [10.482, 1.67, 21.71], [2.511, 8.665, 21.908], [8.47, 0.036, 16.485], [9.234, 5.165, 23.297], [6.646, 3.415, 22.2], [5.231, 1.67, 21.717], [9.741, 1.677, 16.328], [1.225, 8.718, 17.96], [2.836, 6.915, 23.722], [10.358, 8.583, 19.555], [2.51, 5.165, 21.91], [6.263, 4.96, 13.524], [5.388, 3.468, 15.517], [3.542, 4.868, 17.769], [8.842, 8.448, 15.716], [8.763, 5.19, 18.027], [3.883, 10.263, 19.261], [5.772, 9.048, 13.155], [9.77, 6.243, 13.134], [9.288, 1.614, 14.264], [4.233, 1.554, 15.469], [8.348, 3.184, 16.348], [5.298, 5.605, 15.834], [7.309, 6.873, 16.254], [10.426, 6.933, 15.171], [2.39, 6.806, 17.816], [2.037, 8.549, 14.764], [8.803, 1.728, 18.246], [8.194, 9.74, 13.841], [9.906, 4.933, 16.137], [7.363, 3.166, 14.301]]}, "structure_after_r2SCAN": {"cell_angstrom": [10.5, 10.5, 29.0], "elements": "O O Si Si O O O O O Si O O O Si Si Si O O Si O Si O O Si O Si O Si O O O O O O O Si Si O Si O Si Si Si O O O Si Si O Si O O O O Si O O Si O O O O O O Si O O O O O Si O Hf O O O O Hf Hf Hf O O O O O Hf O Hf O Hf O O O O Hf Hf O O Hf O O O Hf Hf Hf O O O O Hf O O Hf O O Hf Hf O O O O O O O O Hf O Hf O O O O Hf O O O Hf Hf O Hf O O Hf O O O O Gd O O O Lu O Gd O Gd O O Gd Gd O O Lu Gd", "tags": "01011100010100111110101100111011011000000010000101000001101110110101001122121222111121212111222212121112122211222112112212211112111212212221121211111111111111111111", "positions_angstrom": [[4.548, 9.423, 6.316], [9.657, 3.617, 9.435], [1.286, 8.733, 8.925], [2.304, 2.184, 9.288], [3.006, 1.488, 13.552], [2.436, 1.552, 10.762], [8.358, 1.677, 8.487], [8.595, 7.397, 7.78], [8.01, 4.345, 7.592], [4.395, 6.419, 10.326], [7.079, 8.586, 5.827], [10.071, -0.04, 12.083], [4.397, 6.359, 8.703], [4.321, 5.8, 7.207], [4.32, 8.997, 11.986], [9.482, -0.001, 13.579], [6.701, 0.92, 12.309], [8.02, 4.398, 11.513], [9.278, 4.711, 10.516], [0.946, 1.65, 8.469], [9.379, 7.437, 9.203], [2.76, 8.645, 8.238], [6.162, 1.375, 9.81], [3.07, 2.229, 12.157], [8.089, 6.135, 5.601], [7.242, 4.876, 6.247], [5.978, 0.43, 14.686], [5.488, 1.181, 11.228], [3.061, 8.788, 12.907], [6.336, 0.711, 5.345], [4.415, 7.953, 10.765], [2.949, 5.822, 10.852], [6.229, 2.314, 7.384], [7.836, 6.742, 12.634], [2.326, 3.694, 12.219], [0.662, 1.818, 6.858], [0.393, 9.435, 6.251], [3.767, 2.085, 8.318], [6.037, 2.273, 5.786], [2.039, 2.406, 6.282], [8.977, 3.139, 8.056], [6.831, 1.205, 8.385], [10.451, 9.06, 11.337], [0.237, 0.528, 5.952], [6.647, 10.227, 7.764], [4.456, 2.57, 5.646], [3.451, 2.866, 6.901], [6.565, 10.178, 13.417], [1.895, 8.942, 5.809], [1.896, 4.603, 10.952], [9.952, 2.892, 6.773], [6.951, 3.549, 5.275], [3.434, 4.455, 7.183], [9.718, 8.455, 5.658], [8.378, 7.651, 6.193], [4.658, 2.487, 11.71], [1.998, 3.774, 9.565], [3.227, 8.516, 6.664], [4.483, 10.436, 11.241], [0.269, 4.989, 11.292], [0.211, 7.943, 12.474], [3.613, 6.975, 6.336], [5.852, 1.259, 17.754], [5.742, 5.752, 10.961], [6.135, 9.835, 6.266], [8.833, 6.112, 9.911], [0.512, 7.299, 9.102], [9.228, 8.67, 10.267], [0.296, 9.447, 7.864], [5.799, 5.492, 6.641], [6.865, 5.549, 12.149], [1.258, 9.391, 10.387], [0.986, 10.042, 21.902], [4.821, 8.296, 21.423], [2.689, 9.796, 16.028], [-0.383, 10.046, 23.375], [8.673, 6.577, 19.597], [8.823, 1.291, 23.003], [0.985, 6.542, 21.901], [8.823, 8.29, 23.005], [0.53, 4.86, 17.752], [5.947, 10.109, 19.812], [8.571, 8.1, 17.686], [0.75, 10.072, 19.8], [4.866, 6.545, 23.381], [4.47, 4.756, 19.236], [7.678, 10.041, 23.431], [1.79, 3.113, 17.902], [2.098, 1.292, 21.619], [9.79, 4.911, 19.378], [0.419, 2.836, 16.223], [5.996, 8.383, 17.861], [-0.382, 6.544, 23.376], [7.677, 3.042, 23.43], [3.57, 8.29, 23.006], [6.234, 6.542, 21.908], [5.971, 6.535, 19.783], [10.07, 4.798, 21.418], [9.816, 1.218, 19.421], [7.346, 1.292, 21.619], [-0.118, 9.896, 14.789], [3.011, 1.484, 17.581], [7.265, 10.055, 18.074], [0.985, 3.042, 21.902], [1.919, 10.117, 17.806], [7.677, 6.541, 23.432], [4.866, 10.044, 23.38], [7.346, 4.793, 21.618], [3.397, 3.045, 19.52], [4.52, 1.335, 19.254], [7.348, 8.291, 21.619], [4.866, 3.044, 23.382], [3.57, 4.791, 23.008], [8.964, 4.382, 14.043], [8.676, 3.147, 19.57], [3.571, 1.29, 23.008], [4.731, 8.304, 19.389], [3.59, 6.694, 18.982], [10.071, 8.296, 21.419], [4.82, 4.796, 21.424], [0.701, 6.555, 19.781], [-0.383, 3.043, 23.374], [2.425, 3.043, 23.43], [0.326, 0.848, 17.66], [5.856, 4.812, 17.758], [7.253, 3.104, 18.105], [5.919, 3.043, 19.711], [6.235, 10.041, 21.908], [0.717, 2.928, 19.633], [8.71, 9.932, 19.491], [3.049, 6.684, 15.515], [2.426, 10.041, 23.43], [7.198, 6.566, 18.084], [10.07, 1.297, 21.417], [2.099, 8.292, 21.615], [8.133, -0.31, 16.253], [8.822, 4.792, 23.004], [6.234, 3.042, 21.908], [4.819, 1.297, 21.424], [9.44, 1.293, 16.14], [0.848, 8.396, 17.724], [2.425, 6.542, 23.429], [9.971, 8.238, 19.287], [2.098, 4.792, 21.617], [6.111, 4.886, 13.414], [5.23, 3.191, 15.297], [3.188, 4.502, 17.504], [8.488, 8.108, 15.456], [8.411, 4.876, 17.762], [3.504, 9.897, 19.058], [5.692, 8.931, 12.898], [9.728, 6.067, 13.103], [9.04, 1.462, 14.088], [4.12, 1.272, 15.459], [8.1, 2.887, 16.121], [5.009, 5.359, 15.516], [6.971, 6.565, 16.015], [10.234, 6.657, 15.097], [2.015, 6.469, 17.458], [1.812, 8.364, 14.547], [8.379, 1.372, 18.002], [8.085, 9.569, 13.577], [9.645, 4.55, 15.973], [7.156, 2.956, 14.06]]}, "run_times": ["melt and quench of 2 cells with the learned potential PET-MAD, 64 runs (164 atoms): 1,991 to 5,593 s each on 4 vCPUs (AMD EPYC, Intel Xeon).", "r²SCAN relaxation in VASP, 128 runs (164 atoms): 2,190 to 6,919 s each on 16 vCPUs (AMD EPYC, Intel Xeon).", "a step, with no result as it stopped with an error, 8 runs: 3,705 to 4,633 s each on 16 vCPUs (AMD EPYC, Intel Xeon)."]}